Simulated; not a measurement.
{"formula": "RbFeNbSe3", "space_group": "P2_1/m", "property": "effective masses", "method": {"name": "r²SCAN without spin–orbit coupling or phonons, as the bare bands' conductivity masses, averaged over each edge's carriers at 300 K", "program": "The DFT code and BoltzTraP2 26.3.1", "known_error": "We have no test on magnets, whose masses depend strongly on the functional."}, "notes": ["A carrier's mass is the harmonic mean over directions.", "The distance to the next band is the least at one k-point, among the states within 0.1 eV of the edge.", "The moments are held in their order, which a real crystal may have lost at 300 K. Another order, even of nearly the same energy, can halve or double a heavy mass.", "Values are capped at 50 mₑ. A heavier mass is only rough, and the interpolation's noise can make it far too light.", "The remaining notes are on the crystal's structure and ground state.", "r²SCAN's large moments can open a gap in a chalcogenide or pnictide of Fe, Co or Ni that is really a metal, as FeSe is, though a real gap may also be over twice as wide.", "r²SCAN can choose the wrong magnetic order, or give one to a crystal that really has none.", "r²SCAN puts the magnetic metals Cr, Fe and Co too low in energy beside many of their compounds, so this crystal's energy above the hull may be too high."], "caution": "Some of these results are doubtful; see the notes after them.", "values": {"electron_mass_mₑ": 0.97, "electron_masses_by_direction_mₑ": {"along b": 0.38, "along c": 2.3, "normal to the bc plane": "over 50"}, "electron_density_of_states_mass_mₑ": 1.8, "effective_density_of_conduction_states_at_300_K_per_cm3": 5.9e+19, "distance_to_the_next_conduction_band_of_its_spin_eV": 0.08, "hole_mass_mₑ": 1.0, "hole_masses_by_direction_mₑ": {"along b": 0.45, "along c": 1.4, "normal to the bc plane": 50}, "hole_density_of_states_mass_mₑ": 2.3, "effective_density_of_valence_states_at_300_K_per_cm3": 8.5e+19, "distance_to_the_next_valence_band_of_its_spin_eV": 0.23}, "structure": {"cell": {"a": 8.971, "b": 3.721, "c": 9.904, "beta": 116.37}, "sites": [["Rb", "2e", 0.0078, 0.25, 0.2574], ["Fe", "2e", 0.52, 0.25, 0.6043], ["Nb", "2e", 0.4735, 0.25, 0.1776], ["Se", "2e", 0.3398, 0.25, 0.8695], ["Se", "2e", 0.6874, 0.25, 0.4586], ["Se", "2e", 0.7458, 0.25, 0.8551]], "relaxed_in": "r²SCAN", "starting_structure": "a calculated one from the Open Quantum Materials Database"}, "ground_state": {"method": "r²SCAN", "program": "dft", "energy_above_hull_meV_per_atom": 40, "magnetic_order": "antiferromagnetic", "kind_of_order_is_decided_in_this_method": false}, "notes_on_the_results": {"notes": ["Electrons: 0.38 mₑ along b, 2.29 along c and 130 normal to the bc plane, with a harmonic mean of 0.97. Their density-of-states mass, with all bands and valleys, is 1.77 mₑ. At the edge's own wavevector, the next band of its spin lies 0.31 eV higher. Among the states within 0.1 eV of the edge, that vertical distance falls to about 0.08 eV.", "The gap of these bands, 0.28 eV, is well under HSE06's, 0.68, but HSE06 can overstate the gaps of such compounds, so either may be the nearer.", "The real crystal may be a metal, without these band edges.", "The magnetic cell is twice as large as the crystal's primitive cell. That folds the bands, so the next band can be the same one, brought from another wavevector.", "The remaining notes are on the crystal's structure and ground state.", "The magnetic order is undecided, since the lowest states are too close to rank with confidence.", "The gap depends on the order: in r²SCAN and on the same k-points, another state, with a net moment of 2.0 μB per formula unit, has a gap that is 0.13 eV narrower."]}, "run_times": {"this_property": ["r²SCAN single point with band energies, 7 runs (24 atoms, 72 k-points, spin-polarised): from 33 s (bands at 1 k-point) to 10 min (bands at 320 k-points) on 16 vCPUs, summing to 29 min.", "BoltzTraP2, band interpolation and Boltzmann transport (24 atoms, 14 bands, 523 irreducible k-points): 14 s on 4 vCPUs (Intel Xeon).", "Together these used 7.8 vCPU-hours."]}}